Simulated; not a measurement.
{"formula": "Zn4O(AsO4)2", "space_group": "P2_1/c", "property": "point defect", "of": {"defect": "As vacancy", "site": ["As", "4e", 0.3431, 0.5048, 0.7348]}, "method": {"name": "r²SCAN supercell at one k-point, searched from several starting structures in PBEsol, corrected for its size, and set against HSE06's band edges", "program": "VASP 6.6.1, with our DFT code for the band edges and the permittivity, and pydefect 0.10.1 for the correction"}, "notes": ["Each charge's spin was chosen at a k-point that splits degenerate levels, and in PBEsol unless another came close there, so a higher one may be the true one. Only the nearest neighbours are listed, so longer bonds may be left out.", "The remaining notes are on the crystal's structure and ground state.", "The gap of an oxide of Zn, Cd, In or tetravalent Sn in r²SCAN is often half the real one."], "caution": "Some of these results are doubtful; see the notes after them.", "structure": {"cell": {"a": 9.798, "b": 8.184, "c": 10.41, "beta": 120.9}, "sites": [["Zn", "4e", 0.0162, 0.1927, 0.0059], ["Zn", "4e", 0.295, 0.7428, 0.9578], ["Zn", "4e", 0.3457, 0.1816, 0.5226], ["Zn", "4e", 0.3986, 0.0207, 0.8453], ["As", "4e", 0.0013, 0.5166, 0.2146], ["As", "4e", 0.3431, 0.5048, 0.7348], ["O", "4e", 0.022, 0.0001, 0.1363], ["O", "4e", 0.055, 0.6572, 0.8867], ["O", "4e", 0.1053, 0.1709, 0.4043], ["O", "4e", 0.1931, 0.5725, 0.2838], ["O", "4e", 0.2604, 0.6631, 0.6154], ["O", "4e", 0.278, 0.1799, 0.1547], ["O", "4e", 0.3246, 0.5244, 0.8869], ["O", "4e", 0.4545, 0.0147, 0.6927], ["O", "4e", 0.4947, 0.1742, 0.0087]], "relaxed_in": "r²SCAN", "starting_structure": "a measured one from the Crystallography Open Database"}, "values": {"stable_charges": null, "transition_levels": null, "formation_energy_with_fermi_level_at_valence_band_top_eV": null, "formation_energy_with_fermi_level_in_mid_gap_eV": null}, "ground_state": {"method": "r²SCAN", "program": "our DFT code", "energy_above_hull_meV_per_atom": 0, "magnetic_order": "none"}, "notes_on_the_results": {"notes": ["Charges from +3 to −5 were calculated, in a supercell of 120 atoms whose images lie 10.4 Å apart. There, at one mean-value k-point, away from Γ, VASP relaxed 77 defect structures with PBEsol, and then, with r²SCAN, the best at each charge that the defect held. A relaxation stops, often at its first step in the second functional, once it is predicted to gain under 4 meV more in the first or 8 meV in the second, and that gain is counted. One that runs out of steps may have up to 50 meV left. The size correction (after Kumagai and Oba) uses a static permittivity of 8.8 to 14.5 by axis. Of two sites it is on the one that is lowest at a charge of −5, by 0.98 eV in PBEsol. Its other charges were started only there, and on another site its levels may differ.", "The band edges are HSE06's, by our DFT code, 3.8 eV apart. Aligned by the mean electrostatic potential, HSE06's valence-band top lies 0.90 eV below r²SCAN's, and its conduction-band bottom 0.44 eV above r²SCAN's, whose gap is 2.46 eV with the supercell's settings. Unless it is said below, a deep level stays put while those edges move, so its depth changes by that edge's shift.", "The defect's levels aren't settled, since at a charge of −1 and −3 a run didn't finish or didn't settle.", "The study goes on without counting those runs of the defect, so none of the numbers below is settled. As the Fermi level rises through the gap, the defect's charge goes from +3 to +2, then 0, then −1, then −2, then −4, then −5. (+3/+2) lies 0.05 eV above the valence-band top and 3.75 eV below the conduction-band bottom. (+2/0) lies 1.56 eV above the valence-band top and 2.24 eV below the conduction-band bottom. It takes more than one electron at once, but there the charge +1 lies 0.08 eV higher, so near that a negative U isn't shown. (0/−1) lies 2.29 eV above the valence-band top and 1.51 eV below the conduction-band bottom. (−1/−2) lies 2.61 eV above the valence-band top and 1.19 eV below the conduction-band bottom. (−2/−4) lies 2.87 eV above the valence-band top and 0.93 eV below the conduction-band bottom. It takes more than one electron at once (negative U), and there the charge −3 lies 0.29 eV higher. (−4/−5) lies 2.87 eV above the valence-band top and 0.93 eV below the conduction-band bottom.", "At a charge of −5, one Zn atom nearby moves 1.8 Å towards the site, and then has 4 O at 1.85 to 2.17 Å, while one other Zn atom moves 1.6 Å towards the site. At a charge of −4, with one unpaired electron and 81% of the atoms' spin on two O, one Zn atom nearby moves 1.9 Å towards the site, and then has 4 O at 1.89 to 2.18 Å, while one other Zn atom moves 1.5 Å towards the site. At a charge of −2, with one unpaired electron and 80% of the atoms' spin on two O, one O atom nearby moves 3.1 Å, into the empty site, and then has 1 O at 1.37 Å. At a charge of −1, with two unpaired electrons and 49% of the atoms' spin on one O, one O atom nearby moves 1.8 Å, into the empty site, and then has 1 O at 1.31 Å, while one other O atom moves 0.9 Å towards the site. At a charge of 0, with one unpaired electron and 81% of the atoms' spin on three O, one O atom nearby moves 1.9 Å, into the empty site, and then has 2 O at 1.36 to 1.41 Å.", "Formation energy, not settled: 5.79 eV with the Fermi level in mid-gap (2.61 eV at the valence-band top and 0.30 eV at the conduction-band bottom), under the conditions of growth that favour the defect most, with a chemical potential, counted from the element at 0 K, of −2.28 eV for As, in equilibrium with O₂ gas at 1000 K and 1 bar, solid Zn₇O₂(AsO₆)(AsO₄) (structure by analogy) and solid Zn₃(AsO₄)₂ from the Materials Project. Under the conditions that favour it least, it costs 1.26 eV more.", "At a charge of +2 the defect can capture an electron from the conduction-band bottom, which frees 2.16 eV. Its luminescence isn't settled, since its levels aren't, so these numbers are only for information. The atoms then rearrange, by 17.0 amu^½ Å in mass-weighted distance, and give 1.25 eV to phonons, so the emission peaks at 0.90 eV. Of that relaxation, 0.29 eV is the correction for the cell's size, mostly for the ions' polarisation beyond it. The motion and its forces are only those within the cell. An atom moves by 1.5 Å or more, so that distance is too long if a like site lies nearer. By the forces that set off that motion, the phonons' mean energy is 69 meV, and so the Huang–Rhys factor is 18. That makes the band 0.69 eV wide at half its height in the cold, and 0.74 eV at 300 K. The two states' parabolas cross 0.16 eV up, which is the classical barrier to capture without light. Any error in HSE06's gap passes into these energies. This capture is at the level (+2/+1), 1.64 eV above the valence-band top and 2.16 eV below the conduction-band bottom. That isn't among the levels above, since the state at a charge of +1 misses being stable by 0.08 eV where it comes nearest. In that state, one O atom nearby moves 1.7 Å, into the empty site, and then has 2 O at 1.37 to 1.43 Å, while 2 other O atoms move 0.9 to 1.7 Å towards the site, and 4 atoms have between them formed 3 O–O bonds of 1.37 to 1.53 Å.", "At a charge of −1 and −3 at least one starting structure didn't settle, or rearranged the whole cell, and is left out. At a charge of −3 or above, the vacancy's holes can bond the anions around it in many ways. So further starting structures brought those anions together, or moved one towards the empty site. The most promising new structures, if any, were also relaxed in r²SCAN, and count where it finds them clearly lower. A still lower one isn't ruled out. That near the valence-band top, and at so high a charge, (+3/+2) may not lie in the gap at all, given the error of the correction for the cell's size. At a charge of −5 the correction for the cell's size is 4.1 eV. It takes the charge as a point, and hasn't been tested here at so high a charge, so what rests on that state is less sure than usual.", "Another form of this crystal is 1 meV per atom lower, so this one may be unstable to a distortion that this supercell can't hold."], "on_the_method": {"known_error": "This sort of defect wasn't checked systematically, but donors' levels deeper than 0.1 eV were 0.4 eV from measured ones on average, and anion vacancies' 0.6 eV; formation energies were 0.5 eV off for Schottky and Frenkel pairs, nearly all in halides, and a like calculation of neutral oxygen vacancies was 0.8 eV off."}}, "run_times": {"this_property": ["Our DFT code, r²SCAN single point (60 atoms, 16 k-points): 12 s on 16 vCPUs (AMD EPYC).", "Our DFT code, HSE06 single point with band energies (60 atoms, 20 k-points, bands at 1 k-point): 49 min on 32 vCPUs (AMD EPYC).", "Our DFT code, r²SCAN single point with band energies (60 atoms, 36 k-points, bands at 4 k-points): 19 s on 16 vCPUs (AMD EPYC).", "Our DFT code, r²SCAN DFPT Γ-point phonons, permittivity and Born charges with their ground state (60 atoms, 24 k-points, further k-points of its own for the field's response): 12 min on 16 vCPUs (AMD EPYC).", "pydefect, finite-size charge corrections, 86 runs: 2 to 4 s each on 4 vCPUs (AMD EPYC), summing to 4.0 min.", "Its runs, timed or not, include those on the perfect crystal, and any on an element, but not those behind its hull of competing phases."]}}